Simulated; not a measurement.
{"formula": "La3Ni2Au4", "space_group": "C2/m", "property": "optical response and colour of a metal", "method": {"name": "r²SCAN", "program": "dft", "known_error": "In our tests on 21 metals, its reflectance near 633 nm missed the measured one by 4 percentage points in the median, but by 19 to 28 in copper, TiN and AuAl₂, and in an earlier test by 38 in VN."}, "notes": ["The spectrum is that of independent particles, without local fields or spin–orbit coupling. The free electrons' damping isn't calculated, but taken as 0.1 eV. The transitions between bands are smeared by 0.1 eV, and their lifetimes, which would smooth peaks and dips, are left out.", "A reflectance is a flat surface's at normal incidence, and the colour is that of its mirror reflection in daylight. They and ε are means over polarisations. The film is free-standing and has that mean ε, and the sunlight is AM1.5G. The sphere is far smaller than the wavelength, and a value for a range is a mean over photon energy.", "r²SCAN puts the filled d bands of Au too high, so any transitions from them begin too low, in a true metal by some tenths of an eV. r²SCAN misplaces the f levels of La, so the transitions from or to them are unreliable.", "The lowest plasmon is taken as the first energy at which ε₁ rises through zero with an ε₂ under 2, or under 5 if that zero is sharp. The strongest peak of energy loss can lie far higher. Over 8 eV ε₁ often grazes zero, so the plasmon can be many eV wide, and another zero could have counted. Its energy hasn't been tested against measurement."], "values": {"unscreened_plasma_energy_of_free_electrons_eV": 3.74, "least_unscreened_plasma_energy_over_polarisations_eV": 3.46, "polarisation_of_plasmon_and_onset": "in the direction in which the crystal conducts best", "lowest_plasmon_eV": 11.1, "interband_onset_eV": null, "reflectance_percent": {"450 nm": 53, "550 nm": 52, "633 nm": 53, "650 nm": 54}, "permittivity_at_633_nm": {"ε1": -2.6, "ε2": 15}, "interband_ε2": {"0.5 eV": 54, "0.75 eV": 40, "1 eV": 29, "1.25 eV": 25, "1.5 eV": 22, "2 eV": 15, "3 eV": 8.6, "5 eV": 6.6}, "plasmonic_quality_−ε1/ε2_at_633_nm": 0.17, "colour_CIELAB": {"L*": 77, "a*": 0, "b*": 0, "C*": 0}, "sunlight_absorbed_by_an_opaque_piece_percent": 42, "daylight_through_a_10_nm_film_percent": 29, "width_of_hyperbolic_range_eV": 0.0, "absorption_of_a_small_sphere_in_water_um2_per_um3": {"400 to 700 nm": 21, "700 to 1350 nm": 6.2}, "mean_interband_ε2_from_800_to_2500_nm": 32}, "structure": {"cell": {"a": 11.383, "b": 4.301, "c": 9.064, "beta": 111.94}, "sites": [["La", "2a", 0, 0, 0], ["La", "4i", 0.3237, 0, 0.348], ["Ni", "4i", 0.3887, 0, 0.7251], ["Au", "4i", 0.0448, 0, 0.3728], ["Au", "4i", 0.2824, 0, 0.925]], "relaxed_in": "r²SCAN", "starting_structure": "a calculated one from the Alexandria database"}, "ground_state": {"method": "r²SCAN", "program": "dft", "energy_above_hull_meV_per_atom": 60, "magnetic_order": "none"}, "notes_on_the_results": {"notes": ["The free electrons' plasma energy is 3.74 eV (4.1 along b, 3.7 at 19° from a and 3.5 at 41° from c). The plasmon is given for light polarised in the direction in which the crystal conducts best. With the transitions between bands, the lowest plasmon lies at 11.10 eV, where that polarisation's ε₁ rises through zero and ε₂, with the free electrons' part, is 1.1.", "For light polarised in the direction in which the crystal conducts best, the ε₂ of the transitions between bands is already over 1 at 0.3 eV, the lowest energy that is looked at, so no onset is given. A clear window, in which it stays under 1 just above the plasmon, is looked for only where the plasmon lies under 5 eV.", "At 633 nm, depending on the polarisation, the reflectance runs from 48 to 56%, a contrast of 8 points.", "The absorption of a small sphere of it in water has no strong, clear peak between 0.5 and 5 eV, but rises to 61 μm² per μm³ by 5 eV. The sphere's plasmon needs ε₁ near −3.5 and a small ε₂.", "From 3.39 eV to 5.63 eV, ε₁ is negative for one polarisation and positive for another, and that is the widest of several such stretches. But to count as hyperbolic it has to be larger in size than ε₂ in both, and no such range is 0.05 eV wide. Within that stretch it comes nearest at 4.61 eV, where ε is −2.0 + 5.3i along b and 2.2 + 6.2i perpendicular to the bc plane."]}, "run_times": {"this_property": ["r²SCAN single point with independent-particle optics (9 atoms, 288 k-points, 144-point k-mesh for the optics, 180 bands, k·p interpolation between the k-points): 3.4 min on 4 vCPUs (AMD EPYC)."]}}